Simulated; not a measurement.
{"formula": "ZrPt5As", "space_group": "P4/mmm", "property": "plasma frequency and Fermi velocity", "method": {"name": "r²SCAN", "program": "The DFT code and BoltzTraP2 26.3.1", "known_error": "In our tests on 28 metals, its plasma frequencies missed the measured ones by 13% in the median and were mostly too high, most of all in the magnets Fe and FeSn, at 1.7 and 2.6 times the measured."}, "notes": ["BoltzTraP2 interpolated the bands from 1071 irreducible k-points. The sums over the Fermi surface are at 300 K, without spin–orbit coupling. The plasma frequency is Drude's, unscreened. All electrons are taken to have one mean free path λ, which isn't calculated. Correlations that make electrons heavier are left out."], "values": {"plasma_frequency_eV": 2.63, "rms_fermi_velocity_1e5_m_per_s": 3.45, "resistivity_times_mean_free_path_1e-16_ohm_m2": 26.7, "lowest_plasma_frequency_eV": 2.25, "highest_plasma_frequency_eV": 2.81, "resistivity_times_mean_free_path_along_best_axis_1e-16_ohm_m2": 23.6, "resistivity_times_mean_free_path_along_worst_axis_1e-16_ohm_m2": 36.1}, "structure": {"cell": {"a": 4.029, "c": 7.173}, "sites": [["Zr", "1a", 0, 0, 0], ["Pt", "1c", 0.5, 0.5, 0], ["Pt", "4i", 0, 0.5, 0.2791], ["As", "1d", 0.5, 0.5, 0.5]], "relaxed_in": "r²SCAN", "starting_structure": "a calculated one, made by putting other elements into a structure from the Materials Project or the Crystallography Open Database and relaxing it with the learned potential PET-OMat"}, "ground_state": {"method": "r²SCAN", "program": "dft", "energy_above_hull_meV_per_atom": 29, "magnetic_order": "none"}, "notes_on_the_results": {"notes": ["The plasma frequency is 2.81 eV in the ab plane and 2.25 along c, with a root mean square of 2.63. On their own k-mesh, these sums have 0.37 states per eV and atom at the Fermi level.", "The resistivity times λ is 23.6 × 10⁻¹⁶ Ω m² in the ab plane and 36.1 along c, with a harmonic mean of 26.7."]}, "run_times": {"this_property": ["r²SCAN single point with band energies, 2 runs (7 atoms, 384 k-points): 13 s (bands at 75 k-points) and 14 s (bands at 175 k-points) on 4 vCPUs (AMD EPYC).", "r²SCAN single point with band energies, 5 runs (7 atoms, 384 k-points): from 8 s (bands at 405 k-points) to 18 s (bands at 1,071 k-points) on 16 vCPUs (AMD EPYC), summing to 64 s.", "BoltzTraP2, band interpolation and Boltzmann transport, 4 runs (7 atoms, 6 bands): from 6 s (75 irreducible k-points) to 15 s (1,071 irreducible k-points) on 4 vCPUs (AMD EPYC), summing to 35 s.", "Together these used 21 vCPU-minutes."]}}